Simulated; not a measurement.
{"formula": "C11H10O2", "space_group": "P2_1", "property": "electric field gradients and quadrupole couplings", "method": {"name": "r²SCAN+rVV10", "program": "dft", "known_error": "In our tests on 74 crystals, 83 quadrupole couplings of various elements lay typically 10% from the measured ones, and within 25% four times in five, though small ones can be far off."}, "notes": ["The gradients are for atoms at rest. Vzz is the tensor's principal value of largest size. A coupling is the size of eQVzz/h, for the isotope's tabulated quadrupole moment Q (Stone, IAEA, INDC(NDS)-0833, 2021). A site's number counts its element's sites in the structure's order.", "Our tests had no ²H. Where water or a CH₃, NH₃ or NH₄ group turns, a measured coupling is an average, and can be far smaller.", "The remaining notes are on the crystal's structure and ground state.", "In a crystal of molecules, the gap in r²SCAN+rVV10 was typically 35 to 45% narrower than by G₀W₀ in our tests."], "caution": "Some of these results are doubtful; see the notes after them.", "values": {"sites": {"C1": {"Vzz_1e21_V_per_m2": -3.22, "asymmetry": 0.41}, "C2": {"Vzz_1e21_V_per_m2": 1.86, "asymmetry": 0.21}, "C3": {"Vzz_1e21_V_per_m2": 2.89, "asymmetry": 0.23}, "C4": {"Vzz_1e21_V_per_m2": 2.16, "asymmetry": 0.22}, "C5": {"Vzz_1e21_V_per_m2": 4.39, "asymmetry": 0.08}, "C6": {"Vzz_1e21_V_per_m2": 1.81, "asymmetry": 0.24}, "C7": {"Vzz_1e21_V_per_m2": 2.95, "asymmetry": 0.16}, "C8": {"Vzz_1e21_V_per_m2": 2.23, "asymmetry": 0.17}, "C9": {"Vzz_1e21_V_per_m2": -3.28, "asymmetry": 0.66}, "C10": {"Vzz_1e21_V_per_m2": 3.03, "asymmetry": 0.12}, "C11": {"Vzz_1e21_V_per_m2": 2.66, "asymmetry": 0.3}, "H1": {"Vzz_1e21_V_per_m2": 2.89, "asymmetry": 0.09, "isotope": "2H", "quadrupole_coupling_size_MHz": 0.2, "highest_NQR_line_MHz": 0.154}, "H2": {"Vzz_1e21_V_per_m2": 2.88, "asymmetry": 0.05, "isotope": "2H", "quadrupole_coupling_size_MHz": 0.199, "highest_NQR_line_MHz": 0.152}, "H3": {"Vzz_1e21_V_per_m2": 2.64, "asymmetry": 0.08, "isotope": "2H", "quadrupole_coupling_size_MHz": 0.182, "highest_NQR_line_MHz": 0.141}, "H4": {"Vzz_1e21_V_per_m2": 2.89, "asymmetry": 0.08, "isotope": "2H", "quadrupole_coupling_size_MHz": 0.2, "highest_NQR_line_MHz": 0.154}, "H5": {"Vzz_1e21_V_per_m2": 2.7, "asymmetry": 0.09, "isotope": "2H", "quadrupole_coupling_size_MHz": 0.186, "highest_NQR_line_MHz": 0.144}, "H6": {"Vzz_1e21_V_per_m2": 2.88, "asymmetry": 0.05, "isotope": "2H", "quadrupole_coupling_size_MHz": 0.199, "highest_NQR_line_MHz": 0.152}, "H7": {"Vzz_1e21_V_per_m2": 2.8, "asymmetry": 0.1, "isotope": "2H", "quadrupole_coupling_size_MHz": 0.193, "highest_NQR_line_MHz": 0.15}, "H8": {"Vzz_1e21_V_per_m2": 2.92, "asymmetry": 0.07, "isotope": "2H", "quadrupole_coupling_size_MHz": 0.201, "highest_NQR_line_MHz": 0.154}, "H9": {"Vzz_1e21_V_per_m2": 2.86, "asymmetry": 0.07, "isotope": "2H", "quadrupole_coupling_size_MHz": 0.198, "highest_NQR_line_MHz": 0.152}, "H10": {"Vzz_1e21_V_per_m2": 3.14, "asymmetry": 0.17, "isotope": "2H", "quadrupole_coupling_size_MHz": 0.217, "highest_NQR_line_MHz": 0.172}, "O1": {"Vzz_1e21_V_per_m2": 17.4, "asymmetry": 0.72, "Vzz_axis": "at 32° to its shortest bond (to C)", "isotope": "17O", "quadrupole_coupling_size_MHz": 10.8, "highest_NQR_line_MHz": 2.99}, "O2": {"Vzz_1e21_V_per_m2": 14.7, "asymmetry": 0.95, "Vzz_axis": "at 47° to the line to its nearest atom, an H", "isotope": "17O", "quadrupole_coupling_size_MHz": 9.09, "highest_NQR_line_MHz": 2.43}}}, "structure": {"cell": {"a": 8.434, "b": 4.748, "c": 10.201, "beta": 97}, "sites": [["C", "2a", 0.0499, 0, 0.2301], ["C", "2a", 0.0731, 0.8367, 0.1228], ["C", "2a", 0.1501, 0.3645, 0.3941], ["C", "2a", 0.1689, 0.1953, 0.2833], ["C", "2a", 0.1996, 0.2833, 0.7523], ["C", "2a", 0.2146, 0.8628, 0.0633], ["C", "2a", 0.2668, 0.5532, 0.4417], ["C", "2a", 0.3127, 0.2181, 0.2233], ["C", "2a", 0.3317, 0.0477, 0.1123], ["C", "2a", 0.4088, 0.5745, 0.383], ["C", "2a", 0.432, 0.408, 0.2769], ["H", "2a", 0.0156, 0.1863, 0.9181], ["H", "2a", 0.0421, 0.3455, 0.4412], ["H", "2a", 0.1501, 0.0703, 0.7399], ["H", "2a", 0.2302, 0.7337, 0.978], ["H", "2a", 0.245, 0.3168, 0.8561], ["H", "2a", 0.2498, 0.6855, 0.5256], ["H", "2a", 0.2962, 0.3102, 0.6919], ["H", "2a", 0.4578, 0.9203, 0.7674], ["H", "2a", 0.5003, 0.7212, 0.4236], ["H", "2a", 0.4907, 0.9009, 0.009], ["O", "2a", 0.0832, 0.4888, 0.7068], ["O", "2a", 0.4721, 0.0755, 0.0571]], "relaxed_in": "r²SCAN+rVV10", "starting_structure": "a measured one from the Crystallography Open Database"}, "ground_state": {"method": "r²SCAN+rVV10", "program": "dft", "energy_above_hull_meV_per_atom": 188, "magnetic_order": "none"}, "notes_on_the_results": {"notes": ["By Löwdin's projections, O1's p orbital along the axis of Vzz holds 1.25 electrons, and the two across it 1.73 each on average; O2's p orbital along the axis of Vzz holds 1.35 electrons, and the two across it 1.77 each on average. These counts move charge from anions to cations, so they compare only between sites with like neighbours, and to about 0.03 electron. In our tests such counts followed large changes of a gradient, but not always those of about 10%.", "Where the asymmetry is near 1, Vzz's sign and axis say little.", "The remaining notes are on the crystal's structure and ground state.", "Its volume ends 7% smaller than in the measured structure from which it began. The calculation leaves out thermal and zero-point expansion."]}, "run_times": {"this_property": ["r²SCAN+rVV10 single point with electric field gradients (46 atoms, 96 k-points): 21 s on 16 vCPUs (AMD EPYC).", "r²SCAN+rVV10 single point (46 atoms, 96 k-points): 30 s on 16 vCPUs (AMD EPYC).", "Together these used 14 vCPU-minutes."]}}